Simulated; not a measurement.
{"formula": "BiSe2", "space_group": "C2/m", "property": "large polarons", "method": {"name": "r²SCAN+rVV10, by Fröhlich's model and Feynman's solution of it, from the band masses, the Born charges and the vibrations at Γ, with the response to a field in r²SCAN", "program": "dft", "known_error": "In our tests on six simple semiconductors and halides, the electrons' coupling lay within 20% of the value that follows from measurements in five (listed by Devreese, arXiv:cond-mat/0004497) and was half of it in CuCl (whose measured phonon we took from memory), and holes, edges of d or f bands and compounds of Pb, Bi or Po weren't tested."}, "notes": ["Spin–orbit coupling is left out. Where the edge is made of the p, d or f levels of Bi or Se, it can change a mass severalfold, and the other values change with the mass.", "Masses are in electron masses, at the polar phonons' energy from each band edge, and α is the Fröhlich coupling. The model leaves out short-range forces, which can trap a carrier whatever its α.", "Here k is in the reciprocal vectors of the cell that is given.", "The remaining notes are on the crystal's structure and ground state.", "The ground state's two gaps alone don't show whether spin–orbit coupling has inverted the bands.", "Without spin–orbit coupling, the gap in r²SCAN+rVV10 of a compound of Pb, Bi or Po can be far wider than the real one, as it is in PbTe and Bi₂Te₃.", "With spin–orbit coupling a gap in r²SCAN+rVV10 is usually too narrow, unless the bands are inverted, so it needn't be nearer the real one than the gap without."], "caution": "Some of these results are doubtful; see the notes after them.", "values": {"electron_frohlich_coupling": null, "electron_polaron_binding_meV": null, "electron_polaron_mass_m_e": null, "hole_frohlich_coupling": 0.721, "hole_polaron_binding_meV": 11, "hole_polaron_mass_m_e": 0.29, "mean_longitudinal_polar_phonon_meV": 16}, "structure": {"cell": {"a": 16.75, "b": 4.163, "c": 12.068, "beta": 127.48}, "sites": [["Bi", "4i", 0.1102, 0, 0.3941], ["Bi", "4i", 0.1988, 0, 0.0945], ["Se", "4i", 0.1551, 0, 0.8367], ["Se", "4i", 0.2895, 0, 0.6558], ["Se", "4i", 0.4152, 0, 0.4567], ["Se", "4i", 0.4635, 0, 0.0591]], "relaxed_in": "r²SCAN+rVV10", "starting_structure": "a calculated one from the Materials Project"}, "ground_state": {"method": "r²SCAN+rVV10", "program": "dft", "energy_above_hull_meV_per_atom": 15, "magnetic_order": "none"}, "notes_on_the_results": {"notes": ["ε∞ is 14.99 and ε₀ is 52.1, and 1/ε∞ − 1/ε₀, as a mean over directions, is 0.0440. The longitudinal polar modes that screen most lie between 9 and 23 meV.", "Electrons, at a point near k = (0.83, 0.27, −0.6): the conductivity mass is 0.23, and α uses ⟨√m⟩² = 0.26. Summed over the polar modes, α is 0.68, and with a mean phonon of 16 meV the length √(ħ/2mω) is 30.7 Å. The polaron is bound by 10.7 meV, and its mass is 0.26. With the band's anisotropy, the coupling is taken to add to the polaron's mass as α = 0.75 would in a round band. By direction and band, the masses run from about 0.14 to 0.66 or more, so one mass stands for them only roughly. None of these numbers for the electrons counts as a value, since in r²SCAN+rVV10 another valley, or a flat stretch of the band, lies within 0.05 eV of their edge, and the model leaves that out.", "Holes, at a point near k = (1, 0.27, −0.48): the conductivity mass is 0.25, and α uses ⟨√m⟩² = 0.30. Summed over the polar modes, α is 0.72, and with a mean phonon of 15 meV the length √(ħ/2mω) is 28.7 Å. The polaron is bound by 11.3 meV, and its mass is 0.29. With the band's anisotropy, the coupling is taken to add to the polaron's mass as α = 0.90 would in a round band. By direction and band, the masses run from about 0.14 to 1.5 or more, so one mass stands for them only roughly.", "With so narrow a calculated gap, ε∞ and a light band's mass can be far off, and the polarons' values with them.", "Spin–orbit coupling may invert the bands, and these values, which leave it out, could then be far off."]}, "run_times": {"this_property": ["r²SCAN+rVV10 finite-difference Γ-point phonons with their ground state (12 atoms, 81 k-points): 11 min on 16 vCPUs (Intel Xeon).", "r²SCAN DFPT permittivity and Born charges with their ground state (12 atoms, 81 k-points, 576-point k-mesh for the field's response in a reduced basis): 15 min on 16 vCPUs (Intel Xeon).", "r²SCAN+rVV10 single point with band energies, 2 runs (12 atoms, 36 k-points, bands at 393 k-points): 43 to 66 s each on 16 vCPUs.", "r²SCAN+rVV10 single point with band energies, 6 runs (12 atoms, 36 k-points): from 10 s (bands at 1 k-point) to 14 s (bands at 22 k-points) on 4 vCPUs (AMD EPYC), summing to 75 s.", "Together these used 7.4 vCPU-hours."]}}